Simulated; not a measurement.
{"formula": "CsSnI3", "space_group": "P4/mbm", "property": "band gap", "method": {"name": "HSE06, without phonons or spin–orbit coupling, but for the values that name the coupling", "program": "dft", "known_error": "In our tests on 31 oxides and halides of Zn, Cd, Ga, In, Ge, Sn or Sb, HSE06's gap was nearly always narrower than the measured one, by 0.55 eV on average."}, "notes": ["The change that spin–orbit coupling makes to the gap is from HSE06 made self-consistent with it.", "If this is a halide perovskite, its gap with the coupling is far too narrow: in our tests by 0.5 eV with germanium, and in static cubic cells by 1.1 to 2.1 with tin and 1.5 with lead.", "The remaining notes are on the crystal's structure and ground state.", "A real form can lie above another if it is made at high pressure or temperature. DFT can also misrank two forms, as r²SCAN puts rutile above anatase, and hcp Co above bcc.", "The ground state's two gaps alone don't show whether spin–orbit coupling has inverted the bands."], "values": {"band_gap_eV": 0.71, "gap_type": "direct", "valence_top_at": "Z", "conduction_bottom_at": "Z", "least_direct_gap_eV": 0.71, "band_gap_with_spin_orbit_eV": 0.46, "least_direct_gap_with_spin_orbit_eV": 0.46}, "structure": {"cell": {"a": 8.567, "c": 6.254}, "sites": [["Cs", "2c", 0, 0.5, 0.5], ["Sn", "2a", 0, 0, 0], ["I", "2b", 0, 0, 0.5], ["I", "4g", 0.1946, 0.6946, 0]], "relaxed_in": "r²SCAN+rVV10", "starting_structure": "a measured one from the Crystallography Open Database"}, "ground_state": {"method": "r²SCAN+rVV10", "program": "dft", "energy_above_hull_meV_per_atom": 20, "band_gap_eV": 0.48, "band_gap_with_spin_orbit_eV": 0.25, "magnetic_order": "none"}, "notes_on_the_results": {"notes": ["The remaining notes are on the crystal's structure and ground state.", "The crystal lies 20 meV per atom above another structure of this formula, a measured one (COD 4117956) in space group Pnma."]}, "run_times": {"this_property": ["HSE06 single point with band energies (10 atoms, 54 k-points, bands at 3 k-points): 24 s on 32 vCPUs (AMD EPYC).", "HSE06 single point with band energies, 2 runs (10 atoms): 12 s (8 k-points, bands at 2 k-points) and 18 s (3×3×3 k-mesh, bands at 4 k-points) on 16 vCPUs (AMD EPYC).", "HSE06+SOC single point with band energies, 2 runs (10 atoms, 3×3×3 k-mesh): 71 s (bands at 1 k-point) and 94 s (bands at 5 k-points) on 32 vCPUs (AMD EPYC).", "Together these used 1.8 vCPU-hours."]}}